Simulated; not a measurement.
{"formula": "K2EuSiSe5", "space_group": "P2_1/c", "property": "relaxed structure and ground state", "method": {"name": "r²SCANh", "program": "our DFT code", "in_general": "The crystal is relaxed with density functional theory in our DFT code, a plane-wave PAW code, using r²SCANh, a hybrid of r²SCAN with a tenth of exact exchange, with spin. DFT starts from a learned potential's guess (PET-MAD or PET-OMat) where that lies near the starting structure, and from the starting structure too where the guess goes far. A few collinear magnetic orders are tried wherever a moment survives, and the relaxation keeps the starting symmetry unless such an order lowers it. All this is at 0 K, for perfectly ordered crystals, without zero-point energy, spin–orbit coupling, a Hubbard U or long-range dispersion forces. Here r²SCAN relaxes each crystal first and searches its magnetic orders. r²SCANh then relaxes it again on a coarser k-mesh, and its energy is corrected to the usual mesh by the change that r²SCAN shows between the two. That leaves an error of about 2 meV per atom in an insulator, and up to 20 in a metal. Where both functionals give a crystal no moments and a gap of over 0.15 eV, and r²SCAN shows that the coarser mesh displaces its structure, that is corrected in the same way.", "caveats": ["With divalent europium a hybrid's gap can depend on the code. In HSE06, on the same structures of 18 such crystals, VASP's gap was 6 to about 75% narrower than that of our DFT code, with a median of 13%. The difference was mostly about 0.2 eV, so it matters most in narrow gaps. Our DFT code is probably nearer to HSE06's own result, since its all-electron and PAW gaps agreed within 3% in three such crystals, though no independent code has confirmed that."]}, "notes": ["Eu's 4f electrons are in the valence. Functionals often place such levels poorly, and we haven't tested r²SCANh on them."], "structure": {"cell": {"a": 11.713, "b": 9.903, "c": 8.938, "beta": 91.62}, "sites": [["K", "4e", 0.0613, 0.195, 0.0457], ["K", "4e", 0.1972, 0.5573, 0.8743], ["Eu", "4e", 0.4843, 0.2307, 0.1053], ["Si", "4e", 0.253, 0.024, 0.7898], ["Se", "4e", 0.0751, 0.511, 0.1959], ["Se", "4e", 0.2429, 0.621, 0.4942], ["Se", "4e", 0.2867, 0.2408, 0.8529], ["Se", "4e", 0.3979, 0.5372, 0.1412], ["Se", "4e", 0.4074, 0.5651, 0.6558]], "relaxed_in": "r²SCANh", "starting_structure": "a measured one from the Crystallography Open Database", "before_relaxation": {"space_group": "P2_1/c", "cell": {"a": 11.669, "b": 9.844, "c": 8.917, "beta": 91.58}, "sites": [["K", "4e", 0.0602, 0.1973, 0.0443], ["K", "4e", 0.1959, 0.5581, 0.8718], ["Eu", "4e", 0.4838, 0.2337, 0.1029], ["Si", "4e", 0.2526, 0.0218, 0.7879], ["Se", "4e", 0.0742, 0.5159, 0.1947], ["Se", "4e", 0.2427, 0.622, 0.4944], ["Se", "4e", 0.2855, 0.2404, 0.8495], ["Se", "4e", 0.3977, 0.5405, 0.139], ["Se", "4e", 0.4063, 0.5638, 0.6556]]}}, "values": {"volume_Å3_per_atom": 28.79, "density_g_per_cm3": 4.19, "formation_energy_eV_per_atom": -1.306, "band_gap_eV": 1.48, "least_direct_gap_eV": 1.48, "magnetic_order": "ferromagnetic", "net_spin_moment_μB_per_formula_unit": 7.0, "largest_atomic_spin_moment_μB": 6.92}, "measured": ["Measured at 171 K: a = 11.669 Å, b = 9.844 Å, c = 8.917 Å and β = 91.58° (Evenson and Dorhout, Inorganic Chemistry, 2001; COD 4319632). The relaxed volume is 1.2% larger. In the measured cell, the relaxed fractional coordinates put every atom within 0.05 Å of its measured place."], "notes_on_the_results": {"notes": ["Relaxed K₂EuSiSe₅: space group P2_1/c, 36 atoms in the primitive cell, 28.79 Å³ per atom, 4.19 g/cm³", "Neighbours: K1 has 8 Se at 3.23 to 3.94 Å and 1 Si at 3.66 Å. K2 has 7 Se at 3.19 to 3.51 Å. Eu has 9 Se at 3.10 to 3.51 Å. Si has 4 Se (2 at 2.25, 1 at 2.27 and 1 at 2.33 Å) [SiSe₄ tetrahedron, angles 98 to 116°]. Se1 has 1 Si at 2.25 Å and 6 K at 3.28 to 3.94 Å. Se2 has 1 Si at 2.33 Å, 1 Se at 2.44 Å (Si–Se–Se 106°), 4 K at 3.40 to 3.82 Å and 1 Eu at 3.51 Å. Se3 has 1 Si at 2.25 Å, 2 Eu at 3.19 and 3.26 Å and 3 K (1 at 3.23, 1 at 3.31 and 1 at 3.81 Å). Se4 has 1 Si at 2.27 Å, 3 Eu (1 at 3.22, 1 at 3.25 and 1 at 3.49 Å) and 1 K at 3.31 Å. Se5 has 1 Se at 2.44 Å, 3 Eu (1 at 3.10, 1 at 3.15 and 1 at 3.18 Å) and 1 K at 3.19 Å. The shortest K–K distance is 3.98 Å.", "DFT ends in this structure both from the starting structure and from a learned potential's guess. Those two relaxations were in r²SCAN, from whose result r²SCANh went on.", "Formation energy: −1.306 eV per atom, from bcc K (space group Im-3m), distorted bcc Eu (space group Cmme, antiferromagnetic in the lowest state that our search found in r²SCANh), Si (space group Fd-3m) and trigonal Se (space group P3_121).", "Magnetism: ferromagnetic, with a net moment of 7.00 μB per formula unit (μ₀M = 0.315 T). The moments within atomic spheres, whose radii are about 0.4 of each atom's shortest bond and so grow with it, are Eu 6.92 μB. This order is the lowest that a search in r²SCAN found from 13 collinear starts. r²SCANh didn't give both parallel and opposed spins in states that can be compared, so no energy between orders is given. In r²SCAN itself, the best order with opposed spins lies within 0.1 meV per Eu of parallel spins.", "r²SCAN had relaxed the crystal to 28.66 Å³ per atom.", "Band gap (r²SCANh): 1.48 eV, direct, at a point near k = (0.34, 0.02, 0.2). Both edges belong to the majority spin. The valence bands are as high at a point near k = (0, 0.27, 0), to within 0.01 eV. On this structure r²SCAN's gap is 0.53 eV, and direct. Here k is in the reciprocal axes of the conventional cell."]}, "run_times": {"this_calculation": ["The learned potential PET-OMat, first guess at the structure, which DFT may not use (36 atoms): 8 s on 4 vCPUs (Intel Xeon).", "Our DFT code, r²SCAN single point, 25 runs (spin-polarised): from 17 s (36 atoms, 12 k-points) to 3.2 min (36 atoms, 64 k-points) on 16 vCPUs, summing to 26 min.", "Our DFT code, r²SCAN single point (36 atoms, 4 k-points, spin-polarised): 62 s on 4 vCPUs (Intel Xeon).", "Our DFT code, r²SCAN relaxation, 2 runs (36 atoms, spin-polarised): 62 s (12 k-points, 8 steps) and 2.9 min (24 k-points, 10 steps) on 16 vCPUs (AMD EPYC).", "Our DFT code, r²SCANh single point, 2 runs (36 atoms, 4 k-points, spin-polarised): 29 to 77 s each on 32 vCPUs.", "Our DFT code, PBEsol+U single point (36 atoms, 4 k-points, spin-polarised): 84 s on 4 vCPUs (Intel Xeon).", "Our DFT code, r²SCANh single point (36 atoms, 4 k-points, spin-polarised): 14 min on 32 vCPUs (Intel Xeon).", "Our DFT code, r²SCANh relaxation (36 atoms, 4 k-points, spin-polarised, 8 steps): 3.0 min on 32 vCPUs (AMD EPYC).", "Our DFT code, r²SCAN single point with band energies, 3 runs (36 atoms, 54 k-points, spin-polarised): from 3.3 min (bands at 28 k-points) to 7.4 min (bands at 34 k-points) on 16 vCPUs (Intel Xeon), summing to 17 min.", "Our DFT code, r²SCANh single point with band energies (36 atoms, 4 k-points, bands at 2 k-points, spin-polarised): 58 s on 32 vCPUs (AMD EPYC).", "Together these used 23 vCPU-hours."]}}